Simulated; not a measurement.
{"formula": "VW3", "space_group": "Fm-3m", "property": "surface energy and work function", "of": {"face": "(1 0 0)", "termination": "half a plane of VW, with 2 W at 1.56 Å beneath it as cut"}, "method": {"name": "r²SCAN on a slab", "program": "dft", "known_error": "In our r²SCAN tests, work functions were 0.2 eV too low on average and up to 0.7 (37 faces of 16 crystals), and five elements' mean surface energies within 21% of measurement; compounds' are untested."}, "notes": ["The surface stress is rough: in our test on one face of a metal, it went from 0.8 to 1.9 N/m with the mesh and the thickness.", "The cut leaves half of one plane on each side, and a face that ends in a whole plane can have very different values.", "The cut breaks 41.0 V–W (2.70 to 3.12 Å) and 30.8 W–W (2.70 to 3.12 Å) bonds per nm², for the two new faces together.", "The slab is bare and stoichiometric. A learned potential (PET-OMat) chose its cut and starting positions, from which r²SCAN relaxed it. A reconstruction may have been missed, and no other thickness was tried.", "The values leave out spin–orbit coupling."], "values": {"surface_energy_J_per_m2": 4.13, "work_function_eV": 3.71, "tensile_surface_stress_averaged_over_directions_N_per_m": 2.8, "outer_atoms_move_out_from_slab_middle_A": {"V": -0.26, "W": -0.28}}, "structure": {"cell": {"a": 6.244}, "sites": [["V", "4a", 0, 0, 0], ["W", "4b", 0.5, 0.5, 0.5], ["W", "8c", 0.25, 0.25, 0.25]], "relaxed_in": "r²SCAN", "starting_structure": "a calculated one from the Open Quantum Materials Database", "slab": {"atoms": 40, "thickness_A": 15.6, "surface_cell": {"a": 6.24, "b": 6.24, "gamma": 90.0}}}, "ground_state": {"method": "r²SCAN", "program": "dft", "energy_above_hull_meV_per_atom": 0, "magnetic_order": "none"}, "notes_on_the_results": {"notes": ["Another cut of this face gives 4.35 J/m², as the mean of its two sides."]}, "run_times": {"this_property": ["The learned potential PET-OMat, first guess at the structure, which DFT may not use (4 atoms): 4 s on 4 vCPUs (AMD EPYC).", "The learned potential PET-OMat, screening and relaxations of candidate slabs, 3 runs (at most 112 atoms): from 22 s (1 face) to 41 s (8 faces) on 16 vCPUs, summing to 88 s.", "r²SCAN relaxation in a fixed cell (28 atoms, 54 k-points, cell with vacuum, 5 steps): 86 s on 4 vCPUs (Intel Xeon 6975P-C).", "r²SCAN single point, 3 runs: from 16 s (4 atoms, 3,042 k-points) to 1.7 min (28 atoms, 117 k-points, cell with vacuum) on 4 vCPUs (Intel Xeon 6975P-C), summing to 2.6 min.", "r²SCAN relaxation in a fixed cell, 4 runs (cell with vacuum): from 23 s (16 atoms, 81 k-points, 6 steps) to 78 s (40 atoms, 36 k-points, 7 steps) on 16 vCPUs, summing to 3.0 min.", "r²SCAN single point, 5 runs: from 29 s (20 atoms, 169 k-points, cell with vacuum) to 88 s (32 atoms, 104 k-points, cell with vacuum) on 16 vCPUs (Intel Xeon), summing to 4.6 min.", "r²SCAN single point, 2 runs: 51 s (4 atoms, 3,549 k-points) and 83 s (8 atoms, 1,701 k-points) on 4 vCPUs (Intel Xeon).", "Together these used 2.9 vCPU-hours.", "These runs were for 5 cuts of its faces together."]}}